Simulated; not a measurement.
{"series": "Responses to fields and strains: AlN with n Lu on cation sites, in a cell of 48 formula units, as a film at -3% strain", "what_changes": "the number n", "about": "These values are gathered from the members' own records, and the series may have further members that aren't given here. A pair of members is compared in the methods that have both. The methods disagree on it if two put it in opposite orders, each by more than any stated margin, and it's otherwise too close to tell if one is within that margin. Signs are counted likewise. A percentage is null where the mean size is within the margin. Agreement between methods doesn't show that they're right.", "quantities": [{"quantity": "the wurtzite phase's static permittivity along c", "methods_and_checks": ["DFT, for one domain at 0 K, from structures that the learned potential PET-MAD proposed. Each functional has its own relaxations. Against measurements, the static permittivity of stress-free cells in r²SCAN+rVV10 had errors of −35 to +15% (9 values) in AlN and its alloys."], "members": [{"member": "n = 0 (Al48N48)", "r²SCAN+rVV10": 8.66, "r²SCAN": 8.69, "PBEsol": 9.24, "LDA": 9.0}, {"member": "n = 4 (Al44Lu4N48)", "r²SCAN+rVV10": 9.24, "r²SCAN": 9.28, "PBEsol": 9.83, "LDA": 9.59}, {"member": "n = 8 (Al40Lu8N48)", "r²SCAN+rVV10": 9.82, "r²SCAN": 9.86, "PBEsol": 10.42, "LDA": 10.18}, {"member": "n = 16 (Al32Lu16N48)", "r²SCAN+rVV10": 10.79, "r²SCAN": 10.83, "PBEsol": 11.43, "LDA": 11.19}], "agreement": {"margin": 0.05, "all methods": {"on_each_member's_sign": {"agree": 4, "disagree": 0}, "on_each_pair's_order": {"agree": 6, "disagree": 0}}, "r²SCAN against r²SCAN+rVV10": {"on_each_member's_sign": {"agree": 4, "disagree": 0}, "on_each_pair's_order": {"agree": 6, "disagree": 0}, "mean_difference": 0.0375, "mean_absolute_difference_as_percent_of_the_mean_size": 0.4, "mean_absolute_difference_in_changes_between_members_as_percent_of_their_mean_size": 0.4}, "PBEsol against r²SCAN+rVV10": {"on_each_member's_sign": {"agree": 4, "disagree": 0}, "on_each_pair's_order": {"agree": 6, "disagree": 0}, "mean_difference": 0.603, "mean_absolute_difference_as_percent_of_the_mean_size": 6.3, "mean_absolute_difference_in_changes_between_members_as_percent_of_their_mean_size": 2.7}, "LDA against r²SCAN+rVV10": {"on_each_member's_sign": {"agree": 4, "disagree": 0}, "on_each_pair's_order": {"agree": 6, "disagree": 0}, "mean_difference": 0.362, "mean_absolute_difference_as_percent_of_the_mean_size": 3.8, "mean_absolute_difference_in_changes_between_members_as_percent_of_their_mean_size": 2.7}}}, {"quantity": "the wurtzite phase's e33, in C/m²", "methods_and_checks": ["DFT, for one domain at 0 K, from structures that the learned potential PET-MAD proposed. Each functional has its own relaxations. Against measurements, the constants e of stress-free cells in r²SCAN+rVV10 had errors of −13 to +24% (14 values) in AlN and its alloys."], "members": [{"member": "n = 0 (Al48N48)", "r²SCAN+rVV10": 1.03, "r²SCAN": 0.98, "PBEsol": 1.08, "LDA": 1.14}, {"member": "n = 4 (Al44Lu4N48)", "r²SCAN+rVV10": 1.08, "r²SCAN": 1.04, "PBEsol": 1.12, "LDA": 1.17}, {"member": "n = 8 (Al40Lu8N48)", "r²SCAN+rVV10": 1.13, "r²SCAN": 1.08, "PBEsol": 1.16, "LDA": 1.22}, {"member": "n = 16 (Al32Lu16N48)", "r²SCAN+rVV10": 1.31, "r²SCAN": 1.25, "PBEsol": 1.36, "LDA": 1.42}], "agreement": {"margin": 0.015, "all methods": {"on_each_member's_sign": {"agree": 4, "disagree": 0}, "on_each_pair's_order": {"agree": 6, "disagree": 0}}, "r²SCAN against r²SCAN+rVV10": {"on_each_member's_sign": {"agree": 4, "disagree": 0}, "on_each_pair's_order": {"agree": 6, "disagree": 0}, "mean_difference": -0.05, "mean_absolute_difference_as_percent_of_the_mean_size": 4.4, "mean_absolute_difference_in_changes_between_members_as_percent_of_their_mean_size": 6.7}, "PBEsol against r²SCAN+rVV10": {"on_each_member's_sign": {"agree": 4, "disagree": 0}, "on_each_pair's_order": {"agree": 6, "disagree": 0}, "mean_difference": 0.0425, "mean_absolute_difference_as_percent_of_the_mean_size": 3.7, "mean_absolute_difference_in_changes_between_members_as_percent_of_their_mean_size": 7.9}, "LDA against r²SCAN+rVV10": {"on_each_member's_sign": {"agree": 4, "disagree": 0}, "on_each_pair's_order": {"agree": 6, "disagree": 0}, "mean_difference": 0.1, "mean_absolute_difference_as_percent_of_the_mean_size": 8.8, "mean_absolute_difference_in_changes_between_members_as_percent_of_their_mean_size": 9.0}}}, {"quantity": "the wurtzite phase's d33 with its plane clamped, in pm/V", "methods_and_checks": ["DFT, for one domain at 0 K, from structures that the learned potential PET-MAD proposed. Each functional has its own relaxations. Against measurements, the constants d of stress-free cells in r²SCAN+rVV10 had errors of −22 to +28% (9 values) in AlN and its alloys."], "members": [{"member": "n = 0 (Al48N48)", "r²SCAN+rVV10": 2.17, "r²SCAN": 2.08, "PBEsol": 2.45, "LDA": 2.47}, {"member": "n = 4 (Al44Lu4N48)", "r²SCAN+rVV10": 2.63, "r²SCAN": 2.54, "PBEsol": 2.93, "LDA": 2.94}, {"member": "n = 8 (Al40Lu8N48)", "r²SCAN+rVV10": 3.1, "r²SCAN": 2.99, "PBEsol": 3.43, "LDA": 3.45}, {"member": "n = 16 (Al32Lu16N48)", "r²SCAN+rVV10": 4.47, "r²SCAN": 4.28, "PBEsol": 4.96, "LDA": 4.96}], "agreement": {"margin": 0.05, "all methods": {"on_each_member's_sign": {"agree": 4, "disagree": 0}, "on_each_pair's_order": {"agree": 6, "disagree": 0}}, "r²SCAN against r²SCAN+rVV10": {"on_each_member's_sign": {"agree": 4, "disagree": 0}, "on_each_pair's_order": {"agree": 6, "disagree": 0}, "mean_difference": -0.12, "mean_absolute_difference_as_percent_of_the_mean_size": 3.9, "mean_absolute_difference_in_changes_between_members_as_percent_of_their_mean_size": 4.3}, "PBEsol against r²SCAN+rVV10": {"on_each_member's_sign": {"agree": 4, "disagree": 0}, "on_each_pair's_order": {"agree": 6, "disagree": 0}, "mean_difference": 0.35, "mean_absolute_difference_as_percent_of_the_mean_size": 11.3, "mean_absolute_difference_in_changes_between_members_as_percent_of_their_mean_size": 9.0}, "LDA against r²SCAN+rVV10": {"on_each_member's_sign": {"agree": 4, "disagree": 0}, "on_each_pair's_order": {"agree": 6, "disagree": 0}, "mean_difference": 0.363, "mean_absolute_difference_as_percent_of_the_mean_size": 11.7, "mean_absolute_difference_in_changes_between_members_as_percent_of_their_mean_size": 8.3}}}, {"quantity": "the wurtzite phase's thickness coupling kt², in %", "methods_and_checks": ["DFT, for one domain at 0 K, from structures that the learned potential PET-MAD proposed. Each functional has its own relaxations. Against measurements, the coupling of stress-free cells in r²SCAN+rVV10 had errors of −4 to +94% (7 values) in AlN and its alloys."], "members": [{"member": "n = 0 (Al48N48)", "r²SCAN+rVV10": 2.8, "r²SCAN": 2.6, "PBEsol": 3.1, "LDA": 3.4}, {"member": "n = 4 (Al44Lu4N48)", "r²SCAN+rVV10": 3.4, "r²SCAN": 3.1, "PBEsol": 3.6, "LDA": 3.9}, {"member": "n = 8 (Al40Lu8N48)", "r²SCAN+rVV10": 3.9, "r²SCAN": 3.6, "PBEsol": 4.1, "LDA": 4.5}, {"member": "n = 16 (Al32Lu16N48)", "r²SCAN+rVV10": 5.8, "r²SCAN": 5.3, "PBEsol": 6.2, "LDA": 6.6}], "agreement": {"margin": 0.15, "all methods": {"on_each_member's_sign": {"agree": 4, "disagree": 0}, "on_each_pair's_order": {"agree": 6, "disagree": 0}}, "r²SCAN against r²SCAN+rVV10": {"on_each_member's_sign": {"agree": 4, "disagree": 0}, "on_each_pair's_order": {"agree": 6, "disagree": 0}, "mean_difference": -0.325, "mean_absolute_difference_as_percent_of_the_mean_size": 8.2, "mean_absolute_difference_in_changes_between_members_as_percent_of_their_mean_size": 9.5}, "PBEsol against r²SCAN+rVV10": {"on_each_member's_sign": {"agree": 4, "disagree": 0}, "on_each_pair's_order": {"agree": 6, "disagree": 0}, "mean_difference": 0.275, "mean_absolute_difference_as_percent_of_the_mean_size": 6.9, "mean_absolute_difference_in_changes_between_members_as_percent_of_their_mean_size": 7.4}, "LDA against r²SCAN+rVV10": {"on_each_member's_sign": {"agree": 4, "disagree": 0}, "on_each_pair's_order": {"agree": 6, "disagree": 0}, "mean_difference": 0.625, "mean_absolute_difference_as_percent_of_the_mean_size": 15.7, "mean_absolute_difference_in_changes_between_members_as_percent_of_their_mean_size": 9.5}}}, {"quantity": "the wurtzite phase's C33, in GPa", "methods_and_checks": ["DFT, for one domain at 0 K, from structures that the learned potential PET-MAD proposed. Each functional has its own relaxations. Against measurements, the stiffness of stress-free cells in r²SCAN+rVV10 had errors of −16 to +14% (19 values) in AlN and its alloys."], "members": [{"member": "n = 0 (Al48N48)", "r²SCAN+rVV10": 475.0, "r²SCAN": 473.0, "PBEsol": 441.0, "LDA": 463.0}, {"member": "n = 4 (Al44Lu4N48)", "r²SCAN+rVV10": 409.0, "r²SCAN": 408.0, "PBEsol": 381.0, "LDA": 400.0}, {"member": "n = 8 (Al40Lu8N48)", "r²SCAN+rVV10": 364.0, "r²SCAN": 363.0, "PBEsol": 340.0, "LDA": 355.0}, {"member": "n = 16 (Al32Lu16N48)", "r²SCAN+rVV10": 294.0, "r²SCAN": 293.0, "PBEsol": 274.0, "LDA": 286.0}], "agreement": {"margin": 1.5, "all methods": {"on_each_member's_sign": {"agree": 4, "disagree": 0}, "on_each_pair's_order": {"agree": 6, "disagree": 0}}, "r²SCAN against r²SCAN+rVV10": {"on_each_member's_sign": {"agree": 4, "disagree": 0}, "on_each_pair's_order": {"agree": 6, "disagree": 0}, "mean_difference": -1.25, "mean_absolute_difference_as_percent_of_the_mean_size": 0.3, "mean_absolute_difference_in_changes_between_members_as_percent_of_their_mean_size": 0.5}, "PBEsol against r²SCAN+rVV10": {"on_each_member's_sign": {"agree": 4, "disagree": 0}, "on_each_pair's_order": {"agree": 6, "disagree": 0}, "mean_difference": -26.5, "mean_absolute_difference_as_percent_of_the_mean_size": 6.9, "mean_absolute_difference_in_changes_between_members_as_percent_of_their_mean_size": 7.8}, "LDA against r²SCAN+rVV10": {"on_each_member's_sign": {"agree": 4, "disagree": 0}, "on_each_pair's_order": {"agree": 6, "disagree": 0}, "mean_difference": -9.5, "mean_absolute_difference_as_percent_of_the_mean_size": 2.5, "mean_absolute_difference_in_changes_between_members_as_percent_of_their_mean_size": 2.0}}}]}